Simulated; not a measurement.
{"formula": "C15H15F3O", "space_group": "P2_1", "property": "electric field gradients and quadrupole couplings", "method": {"name": "r²SCAN+rVV10", "program": "dft", "known_error": "In our tests on 74 crystals, 83 quadrupole couplings of various elements lay typically 10% from the measured ones, and within 25% four times in five, though small ones can be far off."}, "notes": ["The gradients are for atoms at rest. Vzz is the tensor's principal value of largest size. A coupling is the size of eQVzz/h, for the isotope's tabulated quadrupole moment Q (Stone, IAEA, INDC(NDS)-0833, 2021). A site's number counts its element's sites in the structure's order.", "Our tests had no ²H. Where water or a CH₃, NH₃ or NH₄ group turns, a measured coupling is an average, and can be far smaller.", "The remaining notes are on the crystal's structure and ground state.", "In a crystal of molecules, the gap in r²SCAN+rVV10 was typically 35 to 45% narrower than by G₀W₀ in our tests."], "caution": "Some of these results are doubtful; see the notes after them.", "structure": {"cell": {"a": 10.395, "b": 5.326, "c": 12.248, "beta": 113.19}, "sites": [["C", "2a", 0.0057, -0.0013, 0.2225], ["C", "2a", 0.0059, 0.3414, 0.3508], ["C", "2a", 0.0503, 0.7235, 0.7586], ["C", "2a", 0.1191, 0.8868, 0.3107], ["C", "2a", 0.1223, 0.2356, 0.442], ["C", "2a", 0.1486, 0.6103, 0.9617], ["C", "2a", 0.176, 0.0096, 0.4201], ["C", "2a", 0.1714, 0.7926, 0.8718], ["C", "2a", 0.1891, 0.3648, 0.5598], ["C", "2a", 0.2376, 0.3115, 0.1361], ["C", "2a", 0.2753, 0.5, 0.06], ["C", "2a", 0.3099, 0.765, 0.8591], ["C", "2a", 0.3677, 0.2293, 0.2441], ["C", "2a", 0.4245, 0.4328, 0.3282], ["C", "2a", 0.4665, 0.6063, 0.3963], ["H", "2a", 0.0386, 1.0152, 0.6339], ["H", "2a", 0.0835, 0.709, 0], ["H", "2a", 0.1116, 0.4164, 0.5956], ["H", "2a", 0.1639, 0.7132, 0.2959], ["H", "2a", 0.1669, 0.9881, 0.8974], ["H", "2a", 0.1607, 0.3911, 0.167], ["H", "2a", 0.1891, 0.1448, 0.0839], ["H", "2a", 0.24, 0.5396, 0.5517], ["H", "2a", 0.2668, 0.929, 0.4903], ["H", "2a", 0.2683, 0.2466, 0.6243], ["H", "2a", 0.3349, 0.6546, 0.1162], ["H", "2a", 0.3438, 0.4098, 0.0234], ["H", "2a", 0.3407, 0.0727, 0.2888], ["H", "2a", 0.4481, 0.1597, 0.2147], ["H", "2a", 0.5056, 0.7559, 0.4589], ["O", "2a", 0.0617, 0.4065, 0.8899], ["F", "2a", 0.3153, 0.9138, 0.772], ["F", "2a", 0.3343, 0.5287, 0.8327], ["F", "2a", 0.4187, 0.8322, 0.9594]], "relaxed_in": "r²SCAN+rVV10", "starting_structure": "a measured one from the Crystallography Open Database"}, "values": {"sites": {"C1": {"Vzz_1e21_V_per_m2": -3.63, "asymmetry": 0.29}, "C2": {"Vzz_1e21_V_per_m2": 2.68, "asymmetry": 0.11}, "C3": {"Vzz_1e21_V_per_m2": -1.7, "asymmetry": 0.57}, "C4": {"Vzz_1e21_V_per_m2": 2.04, "asymmetry": 0.22}, "C5": {"Vzz_1e21_V_per_m2": 2.53, "asymmetry": 0.23}, "C6": {"Vzz_1e21_V_per_m2": 4.31, "asymmetry": 0.31}, "C7": {"Vzz_1e21_V_per_m2": 2.78, "asymmetry": 0.08}, "C8": {"Vzz_1e21_V_per_m2": -1.0, "asymmetry": 0.88}, "C9": {"Vzz_1e21_V_per_m2": 0.77, "asymmetry": 0.61}, "C10": {"Vzz_1e21_V_per_m2": 0.78, "asymmetry": 0.87}, "C11": {"Vzz_1e21_V_per_m2": 0.75, "asymmetry": 0.78}, "C12": {"Vzz_1e21_V_per_m2": -4.32, "asymmetry": 0.01}, "C13": {"Vzz_1e21_V_per_m2": 1.39, "asymmetry": 0.63}, "C14": {"Vzz_1e21_V_per_m2": -2.79, "asymmetry": 0.08}, "C15": {"Vzz_1e21_V_per_m2": -2.32, "asymmetry": 0.14}, "H1": {"Vzz_1e21_V_per_m2": 2.87, "asymmetry": 0.06, "isotope": "2H", "quadrupole_coupling_size_MHz": 0.198, "highest_NQR_line_MHz": 0.152}, "H2": {"Vzz_1e21_V_per_m2": 2.52, "asymmetry": 0.05, "isotope": "2H", "quadrupole_coupling_size_MHz": 0.174, "highest_NQR_line_MHz": 0.133}, "H3": {"Vzz_1e21_V_per_m2": 2.78, "asymmetry": 0.03, "isotope": "2H", "quadrupole_coupling_size_MHz": 0.192, "highest_NQR_line_MHz": 0.145}, "H4": {"Vzz_1e21_V_per_m2": 2.9, "asymmetry": 0.07, "isotope": "2H", "quadrupole_coupling_size_MHz": 0.2, "highest_NQR_line_MHz": 0.154}, "H5": {"Vzz_1e21_V_per_m2": 2.61, "asymmetry": 0.04, "isotope": "2H", "quadrupole_coupling_size_MHz": 0.18, "highest_NQR_line_MHz": 0.137}, "H6": {"Vzz_1e21_V_per_m2": 2.72, "asymmetry": 0.02, "isotope": "2H", "quadrupole_coupling_size_MHz": 0.188, "highest_NQR_line_MHz": 0.142}, "H7": {"Vzz_1e21_V_per_m2": 2.77, "asymmetry": 0.02, "isotope": "2H", "quadrupole_coupling_size_MHz": 0.191, "highest_NQR_line_MHz": 0.144}, "H8": {"Vzz_1e21_V_per_m2": 2.8, "asymmetry": 0.03, "isotope": "2H", "quadrupole_coupling_size_MHz": 0.194, "highest_NQR_line_MHz": 0.147}, "H9": {"Vzz_1e21_V_per_m2": 2.84, "asymmetry": 0.06, "isotope": "2H", "quadrupole_coupling_size_MHz": 0.197, "highest_NQR_line_MHz": 0.151}, "H10": {"Vzz_1e21_V_per_m2": 2.82, "asymmetry": 0.04, "isotope": "2H", "quadrupole_coupling_size_MHz": 0.195, "highest_NQR_line_MHz": 0.148}, "H11": {"Vzz_1e21_V_per_m2": 2.69, "asymmetry": 0.04, "isotope": "2H", "quadrupole_coupling_size_MHz": 0.186, "highest_NQR_line_MHz": 0.141}, "H12": {"Vzz_1e21_V_per_m2": 2.71, "asymmetry": 0.05, "isotope": "2H", "quadrupole_coupling_size_MHz": 0.187, "highest_NQR_line_MHz": 0.143}, "H13": {"Vzz_1e21_V_per_m2": 2.7, "asymmetry": 0.04, "isotope": "2H", "quadrupole_coupling_size_MHz": 0.187, "highest_NQR_line_MHz": 0.142}, "H14": {"Vzz_1e21_V_per_m2": 2.7, "asymmetry": 0.03, "isotope": "2H", "quadrupole_coupling_size_MHz": 0.187, "highest_NQR_line_MHz": 0.141}, "H15": {"Vzz_1e21_V_per_m2": 3.07, "asymmetry": 0.01, "isotope": "2H", "quadrupole_coupling_size_MHz": 0.212, "highest_NQR_line_MHz": 0.16}, "O": {"Vzz_1e21_V_per_m2": 16.4, "asymmetry": 0.94, "Vzz_axis": "at 38° to its shortest bond (to C)", "isotope": "17O", "quadrupole_coupling_size_MHz": 10.2, "highest_NQR_line_MHz": 2.72}, "F1": {"Vzz_1e21_V_per_m2": 27.1, "asymmetry": 0.02}, "F2": {"Vzz_1e21_V_per_m2": 27.1, "asymmetry": 0.02}, "F3": {"Vzz_1e21_V_per_m2": 27.0, "asymmetry": 0.02}}}, "ground_state": {"method": "r²SCAN+rVV10", "program": "dft", "energy_above_hull_meV_per_atom": 232, "magnetic_order": "none"}, "notes_on_the_results": {"notes": ["By Löwdin's projections, O's p orbital along the axis of Vzz holds 1.26 electrons, and the two across it 1.72 each on average. These counts move charge from anions to cations, so they compare only between sites with like neighbours, and to about 0.03 electron. In our tests such counts followed large changes of a gradient, but not always those of about 10%.", "Where the asymmetry is near 1, Vzz's sign and axis say little.", "The remaining notes are on the crystal's structure and ground state.", "Its volume ends 8% smaller than in the measured structure from which it began. The calculation leaves out thermal and zero-point expansion."]}, "run_times": {"this_property": ["r²SCAN+rVV10 single point with electric field gradients (68 atoms, 60 k-points): 75 s on 16 vCPUs (Intel Xeon).", "r²SCAN+rVV10 single point (68 atoms, 60 k-points): 83 s on 16 vCPUs (Intel Xeon).", "Together these used 42 vCPU-minutes."]}}